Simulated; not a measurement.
{"formula": "Ca2Rh3Zn", "space_group": "R-3m", "property": "relaxed structure and formation energy", "method": {"name": "r²SCAN", "program": "dft", "known_error": "On alloys and other crystals with few anions or none in our tests, it missed measured formation enthalpies by 0.05 eV per atom and volumes by 1.5% on average. Its competing phases and elements may have used any of our builds. Put on one zero, their energies agreed within 0.13 meV per atom in nine of ten, but about one magnetic run in fifty ended in another state."}, "notes": ["A learned potential took the relaxation's first steps, and DFT finished it. No distortion of lower symmetry was looked for, except any that an order of spins or orbitals brings, so the crystal may be unstable against one.", "The hull is built from a list of measured and predicted phases of these elements, in the same method. Most of those were relaxed by a learned potential and then loosely by DFT, which in a few left the potential's cell as it was.", "In our tests the cohesive energies of 22 transition metals missed by 0.4 eV per atom on average, and a compound carries its elements' errors in proportion.", "The states at the Fermi level are averaged over about 0.1 eV.", "The formation energy is relative to fcc Ca, fcc Rh and hcp Zn.", "Our list of phases has no other structure of this formula, so none was compared."], "values": {"formation_energy_eV_per_atom": -0.503, "energy_above_hull_meV_per_atom": 0, "cohesive_energy_eV_per_atom": 4.16, "band_gap_eV": 0.0, "states_at_fermi_level_per_eV_per_atom": 0.55, "unenhanced_sommerfeld_coefficient_mJ_per_K2_per_mol_of_atoms": 1.3, "density_g_per_cm3": 7.13, "volume_Å3_per_atom": 17.63, "magnetic_order": "none", "dimensions_of_bonding": 3, "is_polar": false, "nearest_neighbours_Å": {"Rh–Zn": 2.6, "Ca–Rh": 3.02}, "neighbours": {"Ca": "9 Rh (3 at 3.02 and 6 at 3.13 Å), 4 Ca (1 at 3.11 and 3 at 3.30 Å) and 3 Zn at 3.18 Å", "Rh": "2 Zn at 2.60 Å, 4 Rh at 2.72 Å and 6 Ca (2 at 3.02 and 4 at 3.13 Å) [icosahedron]", "Zn": "6 Rh at 2.60 Å and 6 Ca at 3.18 Å [icosahedron]"}, "lowest_mixture_of_other_formulas": [{"formula": "Ca2Rh2Zn", "space_group": "Immm", "share_of_atoms": 0.417, "formation_energy_eV_per_atom": -0.49, "structure_is_from": "OQMD"}, {"formula": "CaRh2", "space_group": "P6_3/mmc", "share_of_atoms": 0.417, "formation_energy_eV_per_atom": -0.448, "structure_is_by_analogy": true}, {"formula": "CaRh2Zn3", "space_group": "P6/mmm", "share_of_atoms": 0.167, "formation_energy_eV_per_atom": -0.538, "structure_is_by_analogy": true}], "energy_above_that_mixture_meV_per_atom": -23}, "structure": {"cell": {"a": 5.435, "c": 12.402}, "sites": [["Ca", "6c", 0, 0, 0.3747], ["Rh", "9d", 0.5, 0, 0.5], ["Zn", "3a", 0, 0, 0]], "relaxed_in": "r²SCAN", "before_relaxation": {"source": "a calculated one from the Alexandria database", "space_group": "R-3m", "cell": {"a": 5.475, "c": 12.589}, "sites": [["Ca", "6c", 0, 0, 0.3752], ["Rh", "9d", 0.5, 0, 0.5], ["Zn", "3a", 0, 0, 0]]}}, "notes_on_the_results": {"notes": ["The relaxed crystal is itself among the listed phases, one from Alexandria.", "No lower state came from starting with parallel or opposed spins."]}, "run_times": {"relaxation_and_ground_state": ["The learned potential PET-MAD, first guess at the structure, which DFT may not use (6 atoms): 5 s on 4 vCPUs (AMD EPYC).", "r²SCAN single point, 9 runs: from 3 s (6 atoms, 7×7×7 k-mesh, light settings) to 11 s (6 atoms, 7×7×7 k-mesh, spin-polarised, light settings) on 4 vCPUs, summing to 73 s.", "r²SCAN single point, 4 runs: from 7 s (6 atoms, 1,024 k-points) to 26 s (12 atoms, 216 k-points, spin-polarised, light settings) on 16 vCPUs, summing to 51 s.", "r²SCAN relaxation (6 atoms, 7×7×7 k-mesh, 5 steps): 7 s on 4 vCPUs (AMD EPYC 9R45).", "r²SCAN single point with band energies (6 atoms, 484 k-points, bands at 247 k-points): 3 s on one H100 GPU.", "Together these used 19 vCPU-minutes and 3 s of an H100."]}}